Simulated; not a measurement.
{"material": "amorphous SiO₂/largely crystalline HfO₂ with an oxide layer of 75% P and 25% Dy", "family": "dipole layers between amorphous silica and largely crystalline hafnia", "design": {"dopant": "Dy", "codopant": "P", "share": 75}, "added_cations_1e14_per_cm2": {"Dy": 1.81, "P": 5.44}, "method": "Learned potentials made this structure. NEP89 quenched the two films, and PET-MAD relaxed them, and then, with every mass set to 25 u, melted the middle of the stack at 5000 K, held it at 3200 K for 4.5 ps, cooled it to 1400 K in 9 ps and then to 100 K, and relaxed it. r²SCAN in our DFT code at 500 eV (PAW, Γ point, dipole correction) then relaxed it for up to 12 steps, towards 0.12 eV/Å. Atoms tagged 0 stayed where the potentials put them, and those tagged 2 moved as one body. The undoped stacks' and crystalline oxides' values were calculated beforehand in our DFT code, with the same PAW files. A threshold shift is the vacuum step of a blank, which is the same stack with a layer of HfO₂, less this stack's. The learned potential is poor for open 4f shells, so it melted Y in place of Dy, and only the DFT relaxation tells the two apart. There Dy is trivalent, with its 4f electrons held in the core, so their levels are left out of the gap. In trials with P alone, no chain of bonds joined the silica to the hafnia in 3 of 16 cells. The shift of such a cell is that of two separate faces with the oxide between them, and not of a bonded gate stack.", "check_against_measurements": "This method missed its check: for six elements, differences between mean shifts were 0.32 V off, where 0.25 was allowed and predicting no change gives 0.44. That supports a large change's direction, and not its size. The other quantities are unchecked. Measured with Dy alone, in other stacks: about −0.25 V from a 1 nm cap, of which an unknown share reached the interface (Van Elshocht et al., Journal of Vacuum Science and Technology B 27, 209, 2009). No measured shift was compared for P.", "limits": "There is no silicon channel, gate metal or fixed charge, and the layer was put at the interface by hand. The potentials have no explicit long-range electrostatics. PET-MAD's energies favour large dipoles more than r²SCAN's do, so it probably exaggerates differences between layers. The slab's free faces can set its gap. The melt's height is fixed by an assumed volume for each oxide, which the added thickness mostly repeats.", "note": "This is one small glass. Its step scatters from glass to glass by 0.6 to 1.2 V, depending on the layer, so only the mean of many is a prediction. A state's shares are as our DFT code divides it among the atoms, and another division would give other shares.", "caution": "Some of these results are doubtful; see the notes after them.", "zero_of_the_shifts": "The blank only adds HfO₂ to HfO₂, which should shift nothing, yet its vacuum step lies 0.26 ± 0.05 V from that of the stack with no layer, for an unknown cause. So the zero of these shifts is unsure by about that much, and those from the blank were mostly more negative than the measured ones.", "threshold_shift_of_all_cells_V": {"mean": -0.463, "standard_error": 0.103, "cells": 126, "mean_from_the_stack_with_no_layer": -0.189}, "r2SCAN": {"vacuum_step_hafnia_less_silica_eV": -1.546, "slab_gap_eV": 2.849, "highest_filled_state_shares": {"O": 0.93, "Si": 0.07, "Hf": 0.0, "P": 0.0, "Dy": 0.0}, "lowest_empty_state_shares": {"O": 0.39, "Si": 0.0, "Hf": 0.6, "P": 0.0, "Dy": 0.0}, "threshold_shift_V": -0.073, "largest_force_left_eV_per_angstrom": 0.109, "dopants": {"Dy": {"effective_coordination_number": 5.87, "oxygen_bond_angstrom": 2.313, "share_of_its_oxygens_on_Si": 0.18, "share_of_its_oxygens_on_Hf": 0.27}, "P": {"effective_coordination_number": 3.91, "oxygen_bond_angstrom": 1.54, "share_of_its_oxygens_on_Si": 0.17, "share_of_its_oxygens_on_Hf": 0.52}}, "Si_O_Si_bridges": 43, "oxygens_on_one_Si": 9, "O_O_bonds": 0}, "structure_from_the_learned_potentials": {"cell_angstrom": [10.5, 10.5, 30.0], "elements": "O O O O O O Si Si O Si Si O Si Si O O O Si O O O O O Si O Si O O O O O O Si O O Si Si Si O Si O O O O Si O O O Si O O Si Si Si O Si O O O Si O Si O O O Si O O O Si O O O Hf O Hf O O Hf O O O O O Hf Hf O O O O O O Hf O Hf O O O O Hf O O O O O O Hf Hf Hf Hf O O Hf O O O Hf Hf O O O Hf O O O Hf Hf Hf O Hf O O O Hf Hf O O Hf O O O O O Hf O P O P O O O P O O O P O O P O P O O O O Dy O O Dy O", "tags": "01001011010111000000111110000110010111011001010100001110001000111111111121122112221212221211211211112221111212112222212221212222212112111211211111111111111111111111111111", "positions_angstrom": [[6.141, 8.973, 7.327], [10.277, 4.251, 11.833], [9.391, 1.949, 9.087], [10.166, 5.298, 6.281], [0.964, 7.767, 9.874], [6.963, 2.756, 8.439], [8.335, 3.218, 9.209], [0.801, 10.13, 13.28], [1.742, 6.793, 5.509], [4.253, 8.558, 10.45], [8.683, 5.002, 6.887], [8.966, 0.375, 11.104], [8.758, 3.787, 12.166], [4.681, 2.578, 14.73], [5.403, 3.307, 6.482], [3.148, 7.397, 7.686], [1.824, 9.548, 8.01], [3.17, 6.574, 6.281], [3.683, 3.306, 8.459], [4.172, 9.455, 9.076], [4.427, 1.472, 15.835], [8.644, 2.331, 12.854], [4.269, 7.007, 10.023], [3.285, 3.52, 10.038], [2.94, 8.635, 11.381], [0.199, 6.823, 6.031], [8.494, 9.266, 6.603], [4.538, 7.1, 5.553], [6.724, 8.22, 5.032], [3.014, 2.148, 10.826], [2.072, 4.192, 13.07], [7.877, 6.436, 6.666], [0.592, 8.653, 8.597], [1.931, 4.383, 10.349], [10.077, 9.801, 9.08], [9.044, 0.414, 9.526], [1.486, 7.903, 11.39], [5.611, 10.053, 12.533], [7.638, 0.006, 8.841], [6.665, 7.269, 12.119], [6.631, 1.309, 19.056], [3.407, 5.007, 6.533], [8.854, 4.558, 8.46], [1.421, 6.409, 11.97], [5.357, 8.448, 5.97], [8.057, 7.84, 12.367], [4.016, 9.436, 6.312], [7.058, 0.215, 12.816], [8.147, 7.855, 5.821], [7.968, 3.675, 6.202], [6.979, 1.038, 6.494], [7.304, 10.127, 7.315], [3.378, 1.275, 12.139], [5.206, 5.701, 9.98], [5.627, 7.003, 13.429], [4.506, 4.257, 7.448], [0.11, 7.644, 7.433], [5.345, 5.358, 8.362], [5.654, 8.684, 11.442], [3.329, 9.028, 7.76], [9.567, 7.525, 5.053], [6.842, 2.643, 6.83], [8.007, 3.62, 10.732], [9.82, 0.233, 13.532], [4.565, 0.317, 11.527], [8.583, 0.741, 12.607], [4.511, 4.399, 10.658], [1.989, 0.619, 12.73], [6.44, 6.138, 10.935], [1.259, 4.834, 11.751], [0.611, 8.88, 12.302], [4.158, 2.126, 13.254], [10.383, 3.575, 24.966], [1.529, 1.247, 20.804], [6.318, 5.879, 15.483], [10.381, 10.265, 23.441], [5.132, 9.147, 23.154], [6.952, 5.172, 21.072], [4.858, 6.96, 20.926], [5.131, 6.425, 22.955], [5.132, 3.895, 23.145], [6.879, 3.576, 24.964], [1.586, 5.473, 19.556], [8.631, 9.15, 23.148], [3.457, 4.447, 19.494], [6.881, 5.014, 23.435], [10.384, 6.381, 24.906], [10.379, 1.132, 24.918], [10.084, 7.827, 20.572], [1.63, 9.145, 23.149], [8.129, 0.735, 17.095], [3.578, 5.246, 21.331], [1.63, 7.673, 24.538], [6.691, 7.787, 20.975], [1.485, 6.974, 20.844], [8.632, 3.9, 23.152], [6.864, 0.039, 21.358], [8.921, 2.59, 19.118], [8.716, 5.663, 16.61], [5.408, 1.332, 20.896], [5.139, 1.174, 22.957], [8.631, 6.428, 22.952], [3.378, 8.821, 24.968], [3.25, 7.954, 21.259], [6.26, 9.684, 17.852], [8.468, 10.134, 19.247], [8.317, 6.765, 20.778], [1.631, 2.426, 24.543], [8.666, 1.163, 20.855], [5.131, 7.674, 24.541], [8.907, 5.138, 19.21], [6.822, 4.909, 18.014], [10.383, 5.012, 23.435], [3.382, 6.379, 24.91], [1.636, 6.422, 22.952], [10.38, 8.822, 24.965], [3.381, 10.259, 23.44], [9.759, 1.965, 17.176], [6.88, 6.382, 24.909], [6.882, 8.823, 24.967], [8.632, 1.18, 22.957], [0.118, 3.988, 19.914], [1.633, 3.893, 23.148], [1.684, 8.192, 19.14], [3.382, 3.573, 24.965], [3.382, 5.011, 23.435], [8.63, 7.678, 24.537], [5.133, 2.428, 24.539], [3.384, 1.131, 24.91], [7.076, 3.702, 19.682], [1.627, 1.173, 22.96], [0.183, 9.198, 17.069], [2.647, 9.534, 16.734], [6.882, 10.266, 23.442], [7.636, 4.379, 15.122], [10.369, 10.394, 21.267], [10.336, 2.47, 21.202], [8.632, 2.427, 24.544], [3.485, 0.615, 21.053], [10.324, 5.333, 21.362], [6.886, 1.133, 24.917], [8.969, 3.055, 15.881], [7.149, 2.526, 21.29], [0.038, 9.289, 19.135], [1.386, 4.043, 15.464], [1.244, 9.969, 16.25], [5.059, 3.187, 19.803], [8.093, 5.819, 17.958], [6.697, 8.435, 15.276], [3.799, 3.995, 14.878], [4.506, 7.558, 15.799], [2.51, 4.709, 14.47], [0.483, 3.671, 17.74], [7.942, 7.188, 18.6], [2.04, 3.012, 19.986], [1.397, 4.634, 16.937], [1.232, 9.535, 14.754], [8.149, 4.778, 13.275], [7.322, 0.146, 18.263], [2.856, 4.538, 17.448], [5.833, 7.239, 15.002], [4.257, 6.328, 19.045], [0.844, 0.958, 16.294], [4.809, 9.779, 13.846], [0.984, 6.072, 16.975], [2.884, 7.183, 17.341], [0.739, 0.65, 19.027], [6.205, 3.094, 14.775], [4.956, 9.883, 15.941], [2.536, 6.156, 14.711]]}, "structure_after_r2SCAN": {"cell_angstrom": [10.5, 10.5, 30.0], "elements": "O O O O O O Si Si O Si Si O Si Si O O O Si O O O O O Si O Si O O O O O O Si O O Si Si Si O Si O O O O Si O O O Si O O Si Si Si O Si O O O Si O Si O O O Si O O O Si O O O Hf O Hf O O Hf O O O O O Hf Hf O O O O O O Hf O Hf O O O O Hf O O O O O O Hf Hf Hf Hf O O Hf O O O Hf Hf O O O Hf O O O Hf Hf Hf O Hf O O O Hf Hf O O Hf O O O O O Hf O P O P O O O P O O O P O O P O P O O O O Dy O O Dy O", "tags": "01001011010111000000111110000110010111011001010100001110001000111111111121122112221212221211211211112221111212112222212221212222212112111211211111111111111111111111111111", "positions_angstrom": [[6.141, 8.973, 7.327], [10.375, 4.152, 11.809], [9.391, 1.949, 9.087], [10.166, 5.298, 6.281], [0.991, 7.723, 9.832], [6.963, 2.756, 8.439], [8.34, 3.213, 9.199], [0.768, 10.094, 13.209], [1.742, 6.793, 5.509], [4.243, 8.544, 10.444], [8.683, 5.002, 6.887], [8.969, 0.392, 11.101], [8.834, 3.758, 12.134], [4.75, 2.498, 14.69], [5.403, 3.307, 6.482], [3.148, 7.397, 7.686], [1.824, 9.548, 8.01], [3.17, 6.574, 6.281], [3.683, 3.306, 8.459], [4.172, 9.455, 9.076], [4.546, 1.409, 15.822], [8.672, 2.322, 12.858], [4.268, 6.987, 10.036], [3.322, 3.537, 10.04], [2.93, 8.602, 11.38], [0.199, 6.823, 6.031], [8.494, 9.266, 6.603], [4.538, 7.1, 5.553], [6.724, 8.22, 5.032], [3.0, 2.18, 10.835], [2.21, 4.239, 13.002], [7.877, 6.436, 6.666], [0.592, 8.653, 8.597], [2.005, 4.464, 10.324], [10.077, 9.801, 9.08], [9.045, 0.413, 9.524], [1.464, 7.896, 11.355], [5.601, 10.05, 12.487], [7.638, 0.006, 8.841], [6.725, 7.299, 12.032], [6.752, 1.028, 18.906], [3.407, 5.007, 6.533], [8.854, 4.558, 8.46], [1.36, 6.427, 12.0], [5.357, 8.448, 5.97], [8.084, 7.943, 12.26], [4.016, 9.436, 6.312], [7.026, 0.255, 12.778], [8.147, 7.855, 5.821], [7.968, 3.675, 6.202], [6.979, 1.038, 6.494], [7.304, 10.127, 7.315], [3.347, 1.25, 12.113], [5.233, 5.701, 9.972], [5.728, 6.938, 13.346], [4.506, 4.257, 7.448], [0.11, 7.644, 7.433], [5.345, 5.358, 8.362], [5.656, 8.684, 11.41], [3.329, 9.028, 7.76], [9.567, 7.525, 5.053], [6.842, 2.643, 6.83], [8.042, 3.611, 10.727], [9.8, 0.198, 13.538], [4.528, 0.292, 11.487], [8.573, 0.73, 12.604], [4.574, 4.382, 10.658], [1.947, 0.61, 12.686], [6.504, 6.169, 10.855], [1.309, 4.852, 11.729], [0.54, 8.922, 12.152], [4.141, 2.046, 13.252], [10.52, 3.261, 24.806], [1.67, 0.938, 20.637], [6.507, 5.835, 15.384], [10.518, 9.952, 23.28], [5.269, 8.834, 22.993], [7.083, 4.867, 20.924], [5.014, 6.634, 20.754], [5.268, 6.112, 22.794], [5.269, 3.582, 22.984], [7.016, 3.262, 24.803], [1.72, 5.155, 19.46], [8.768, 8.837, 22.987], [3.583, 4.146, 19.331], [7.018, 4.7, 23.274], [10.521, 6.068, 24.745], [10.516, 0.818, 24.757], [10.236, 7.53, 20.455], [1.768, 8.832, 22.988], [8.182, 0.443, 16.919], [3.738, 4.922, 21.172], [1.768, 7.36, 24.377], [6.847, 7.469, 20.842], [1.639, 6.687, 20.69], [8.769, 3.587, 22.991], [6.997, -0.256, 21.194], [9.037, 2.288, 18.971], [8.876, 5.427, 16.494], [5.532, 1.031, 20.736], [5.276, 0.861, 22.796], [8.768, 6.114, 22.791], [3.515, 8.508, 24.807], [3.415, 7.643, 21.091], [6.334, 9.401, 17.758], [8.596, 9.854, 19.068], [8.48, 6.454, 20.647], [1.768, 2.113, 24.382], [8.791, 0.863, 20.698], [5.268, 7.361, 24.38], [9.044, 4.848, 19.068], [6.96, 4.674, 17.869], [10.521, 4.698, 23.274], [3.519, 6.065, 24.749], [1.773, 6.109, 22.791], [10.517, 8.509, 24.804], [3.518, 9.946, 23.279], [9.787, 1.708, 17.018], [7.018, 6.068, 24.748], [7.019, 8.51, 24.806], [8.77, 0.866, 22.796], [0.251, 3.677, 19.783], [1.77, 3.58, 22.987], [1.807, 7.885, 18.972], [3.52, 3.259, 24.804], [3.519, 4.698, 23.274], [8.768, 7.364, 24.376], [5.27, 2.114, 24.378], [3.521, 0.817, 24.748], [7.184, 3.402, 19.523], [1.764, 0.86, 22.799], [0.269, 8.95, 16.915], [2.721, 9.324, 16.569], [7.019, 9.952, 23.281], [7.73, 4.26, 15.027], [10.497, 10.087, 21.106], [10.473, 2.154, 21.049], [8.769, 2.114, 24.383], [3.62, 0.296, 20.917], [10.426, 5.022, 21.214], [7.023, 0.819, 24.756], [8.999, 2.842, 15.778], [7.283, 2.233, 21.129], [0.15, 8.975, 18.99], [1.453, 3.887, 15.334], [1.31, 9.753, 16.11], [5.181, 2.884, 19.656], [8.244, 5.564, 17.84], [6.78, 8.409, 15.161], [3.896, 3.938, 14.832], [4.638, 7.433, 15.709], [2.598, 4.635, 14.443], [0.561, 3.378, 17.602], [8.14, 6.936, 18.478], [2.17, 2.7, 19.821], [1.456, 4.385, 16.847], [1.262, 9.37, 14.603], [8.258, 4.789, 13.222], [7.424, -0.148, 18.116], [2.921, 4.257, 17.318], [5.966, 7.176, 14.91], [4.365, 6.025, 18.874], [0.92, 0.742, 16.178], [4.811, 9.729, 13.797], [1.038, 5.813, 16.962], [2.989, 6.921, 17.157], [0.91, 0.305, 18.884], [6.269, 3.024, 14.647], [4.99, 9.772, 15.886], [2.602, 6.063, 14.811]]}, "notes_on_the_results": {"known_limit": "Where our DFT code holds a lanthanide's 4f shell in the core, it uses pslibrary's PAW files with an added f projector. That projector was set by agreement with VASP, so a repeat in VASP isn't wholly independent. "}, "run_times": ["melt and quench of 2 cells with the learned potential PET-MAD, 64 runs (170 atoms): 3,767 to 6,128 s each on 4 vCPUs (AMD EPYC).", "r²SCAN relaxation in our DFT code, 128 runs (170 atoms): 126 to 942 s each on 16 vCPUs (AMD EPYC, Intel Xeon).", "HSE06 single point in our DFT code, 4 runs (170 atoms): 458 to 932 s each on 16 vCPUs (AMD EPYC, Intel Xeon)."]}